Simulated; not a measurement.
{"formula": "NpZr3N6", "space_group": "R-3", "property": "electric field gradients and quadrupole couplings", "method": {"name": "r²SCAN", "program": "dft", "known_error": "In our tests on 74 crystals, none a known magnet or with a U, 83 quadrupole couplings lay typically 10% from the measured ones, but small ones can be far off, and in four salts with nearly degenerate d orbitals Fe's Mössbauer splittings were mostly 1.6 to 3 times too large."}, "notes": ["The gradients are for atoms at rest. Vzz is the tensor's principal value of largest size. A coupling is the size of eQVzz/h, for the isotope's tabulated quadrupole moment Q (Stone, IAEA, INDC(NDS)-0833, 2021). A site's number counts its element's sites in the structure's order.", "Spin–orbit coupling is left out, which can move the gradients at and beside Np. In our tests it moved some heavy elements' by next to nothing, and Bi's in Bi₂Se₃ by over half.", "The gradients are those of the magnetic state, whose order, uneven filling of the orbitals or slight distortion can give a site a gradient or an asymmetry that the structure's symmetry forbids. Where it makes a site's atoms differ, the largest is given. An NQR line leaves out the hyperfine field of that order, which would split it.", "The remaining notes are on the crystal's structure and ground state.", "A partly filled 5f shell has several states in r²SCAN, and a calculation can end in one that is up to 0.1 eV per atom above the lowest, with another gap and another ranking of the magnetic orders.", "The ground state's moments on neptunium are the spins alone, without the orbital moments that spin–orbit coupling brings. The real moments on neptunium, and their order, may be quite different, or they may vanish.", "r²SCAN puts the filled 5f levels of neptunium too high and the empty ones too low, so the real gap may be much wider than r²SCAN's.", "With spin–orbit coupling a gap in r²SCAN is usually too narrow, so it needn't be nearer the real one than the gap without.", "r²SCAN can choose the wrong magnetic order, or give one to a crystal that really has none."], "caution": "Some of these results are doubtful; see the notes after them.", "values": {"sites": {"Np1": {"Vzz_1e21_V_per_m2": null}, "Np2": {"Vzz_1e21_V_per_m2": null}, "Zr": {"Vzz_1e21_V_per_m2": -9.55, "asymmetry": 0.47, "isotope": "91Zr", "quadrupole_coupling_size_MHz": 40.6, "highest_NQR_line_MHz": 11.7}, "N1": {"Vzz_1e21_V_per_m2": 0.79, "asymmetry": 0.97, "isotope": "14N", "quadrupole_coupling_size_MHz": 0.388, "highest_NQR_line_MHz": 0.386}, "N2": {"Vzz_1e21_V_per_m2": -1.03, "asymmetry": 0.36, "Vzz_axis": "at right angles to c (towards a neighbouring Zr)", "isotope": "14N", "quadrupole_coupling_size_MHz": 0.507, "highest_NQR_line_MHz": 0.426}}}, "structure": {"cell": {"a": 9.233, "c": 10.906}, "sites": [["Np", "3a", 0, 0, 0], ["Np", "3b", 0, 0, 0.5], ["Zr", "18f", 0.0372, 0.2649, 0.2126], ["N", "18f", 0.028, 0.2145, 0.4029], ["N", "18f", 0.0285, 0.1875, 0.8737]], "relaxed_in": "r²SCAN", "starting_structure": "a calculated one from the Alexandria database"}, "ground_state": {"method": "r²SCAN", "program": "dft", "energy_above_hull_meV_per_atom": 0, "magnetic_order": "ferrimagnetic", "kind_of_order_is_decided_in_this_method": false}, "notes_on_the_results": {"notes": ["In 10²¹ V/m², Vzz comes out as −50.5 (asymmetry 0.00) at Np1 and +48.9 (asymmetry 0.00) at Np2. That isn't given as a value, since the f shell may be partly filled, and this calculation can't be relied on for which of its orbitals are filled.", "By Löwdin's projections, N1's p orbital along the axis of Vzz holds 1.37 electrons, and the two across it 1.38 each on average; N2's p orbital along the axis of Vzz holds 1.36 electrons, and the two across it 1.38 each on average. These counts move charge from anions to cations, so they compare only between sites with like neighbours, and to about 0.03 electron. In our tests an imbalance of under 0.2 electron followed the gradient poorly.", "Where the asymmetry is near 1, Vzz's sign and axis say little.", "The remaining notes are on the crystal's structure and ground state.", "The magnetic order is undecided, since the lowest states are too close to rank with confidence."]}, "run_times": {"this_property": ["r²SCAN single point with electric field gradients (20 atoms, 128 k-points, spin-polarised): 34 s on 16 vCPUs (Intel Xeon).", "r²SCAN single point (20 atoms, 128 k-points, spin-polarised): 14 s on 16 vCPUs (AMD EPYC).", "Together these used 13 vCPU-minutes."]}}